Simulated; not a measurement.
{"formula": "Cu2CdSnSe3S", "space_group": "Cm", "property": "Seebeck coefficient against doping and temperature", "of": {"carriers": "holes"}, "method": {"name": "Boltzmann equation at a constant relaxation time, on HSE06's bands with spin–orbit coupling, as our own script fitted them to its levels and r²SCAN's", "program": "The DFT code and BoltzTraP2 26.3.1", "known_error": "In our tests on five undoped semimetals at 300 K, it had the wrong sign in two, and missed the measured coefficients by 8 to 79 μV/K, while it gave another, Fe₂VAl, a false gap of about 1 eV. In later tests with the DFT code on ScAs and WSi₂, whose bands overlap by over 1 eV, it had the right signs, and missed their small coefficients by up to 7 μV/K. In our tests on 16 doped crystals with gaps under 1 eV in r²SCAN, it missed 66 measured coefficients by 20 μV/K in the median, and nine in ten by under 70."}, "notes": ["BoltzTraP2 interpolated the bands from 348 k-points that symmetry leaves distinct, and misses further points near the edges by about 5 meV.", "Each mass is that of one parabolic band with as many holes and the same conductivity or Seebeck coefficient. Those are of the holes alone, and count the undoped crystal's own among them.", "The values without an axis are for grains of all orientations side by side. In so low a symmetry the axes are the conductivity's principal ones, which are found anew at each doping and temperature.", "While one sign of carrier conducts, the coefficient depends on how the relaxation time changes with energy, and not on its length. The second set of values has scattering in proportion to the density of states, which in doped crystals missed measurements by more, nearly always falling short, and sometimes had the wrong sign.", "Doping only moves the Fermi level in the static crystal's bands, which is crude at 10²¹ per cm³. Phonon drag and polarons are left out, and whether the crystal can be so doped or so heated isn't calculated.", "The remaining notes are on the crystal's structure and ground state.", "r²SCAN puts Cu's and Ag's filled d levels too high, so such a compound's gap is typically 0.6 to 1.1 eV too narrow, and can close."], "caution": "Some of these results are doubtful; see the notes after them.", "values": {"net_doping_per_cm3": [1e+18, 1e+19, 1e+20, 1e+21], "seebeck_coefficient_microvolt_per_K": {"300 K": [508, 317, 144, 58], "600 K": [620, 424, 237, 105], "900 K": [307, 488, 302, 142]}, "seebeck_coefficient_with_scattering_by_density_of_states_microvolt_per_K": {"300 K": [389, 212, 89, 28], "600 K": [473, 329, 153, 48], "900 K": [-432, 227, 207, 71]}, "seebeck_coefficient_by_axis_microvolt_per_K": {"best conducting": {"300 K": [498, 308, 138, 56], "600 K": [611, 415, 229, 102], "900 K": [349, 482, 295, 140]}, "second": {"300 K": [520, 327, 148, 55], "600 K": [624, 428, 239, 99], "900 K": [274, 486, 300, 152]}, "third": {"300 K": [512, 320, 149, 63], "600 K": [628, 434, 246, 113], "900 K": [292, 500, 314, 134]}}, "conductivity_over_relaxation_time_1e18_per_ohm_m_s": {"300 K": [0.04, 0.4, 4.1, 33], "600 K": [0.039, 0.39, 3.8, 33], "900 K": [0.056, 0.36, 3.5, 32]}, "conductivity_over_relaxation_time_by_axis_1e18_per_ohm_m_s": {"best conducting": {"300 K": [0.053, 0.52, 5.2, 37], "600 K": [0.047, 0.47, 4.6, 37], "900 K": [0.062, 0.42, 4.1, 36]}, "second": {"300 K": [0.035, 0.36, 3.9, 32], "600 K": [0.036, 0.36, 3.6, 31], "900 K": [0.055, 0.34, 3.3, 30]}, "third": {"300 K": [0.032, 0.32, 3.3, 30], "600 K": [0.032, 0.32, 3.2, 31], "900 K": [0.05, 0.32, 3.1, 29]}}, "undoped_seebeck_coefficient_microvolt_per_K": {"600 K": -414, "900 K": -261}, "undoped_seebeck_coefficient_with_scattering_by_density_of_states_microvolt_per_K": {"600 K": -594, "900 K": -386}, "undoped_seebeck_coefficient_by_axis_microvolt_per_K": {"best conducting": {"600 K": -428, "900 K": -277}, "second": {"600 K": -373, "900 K": -230}, "third": {"600 K": -440, "900 K": -275}}, "undoped_conductivity_over_relaxation_time_1e18_per_ohm_m_s": {"600 K": 0.0036, "900 K": 0.069}, "undoped_conductivity_over_relaxation_time_by_axis_1e18_per_ohm_m_s": {"best conducting": {"600 K": 0.0039, "900 K": 0.074}, "second": {"600 K": 0.0036, "900 K": 0.068}, "third": {"600 K": 0.0034, "900 K": 0.065}}, "undoped_carriers_of_each_sign_per_cm3": {"600 K": 1.4e+16, "900 K": 3.1e+17}, "fermi_level_below_the_valence_band_top_eV": {"300 K": [-0.07, -0.01, 0.07, 0.26], "600 K": [-0.22, -0.1, 0.03, 0.24], "900 K": [-0.39, -0.22, -0.03, 0.22]}, "conductivity_mass_in_electron_masses": {"300 K": [0.7, 0.71, 0.68, 0.86], "600 K": [0.73, 0.73, 0.74, 0.86], "900 K": [0.79, 0.79, 0.8, 0.89]}, "seebeck_mass_in_electron_masses": {"300 K": [1.1, 1.2, 1.2, 2.0], "600 K": [1.4, 1.4, 1.4, 1.9], "900 K": [1.6, 1.6, 1.6, 1.9]}, "highest_power_factor_over_relaxation_time_1e10_W_per_m_K2_s": {"300 K": 11, "600 K": 36, "900 K": 64}, "doping_at_that_power_factor_per_cm3": {"300 K": 1e+21, "600 K": 1e+21, "900 K": 1e+21}, "seebeck_coefficient_at_that_power_factor_microvolt_per_K": {"300 K": 58, "600 K": 105, "900 K": 142}, "with_a_coefficient_of_at_least_100_microvolt_per_K": {"highest_power_factor_over_relaxation_time_1e10_W_per_m_K2_s": {"300 K": 8.7}, "doping_at_that_power_factor_per_cm3": {"300 K": 1e+20}, "seebeck_coefficient_at_that_power_factor_microvolt_per_K": {"300 K": 129}}, "gap_of_these_bands_eV": 0.71}, "structure": {"cell": {"a": 8.172, "b": 8.185, "c": 6.962, "beta": 125.59}, "sites": [["Cu", "4b", 0, 0.2357, 0], ["Cd", "2a", 0.4854, 0, 0.4789], ["Sn", "2a", 0.9977, 0, 0.4849], ["Se", "2a", 0.6104, 0, 0.2018], ["Se", "4b", 0.1355, 0.2452, 0.7686], ["S", "2a", 0.0995, 0, 0.2129]], "relaxed_in": "r²SCAN", "starting_structure": "a calculated one from the Open Quantum Materials Database"}, "ground_state": {"method": "r²SCAN", "program": "dft", "energy_above_hull_meV_per_atom": 13, "magnetic_order": "none"}, "notes_on_the_results": {"notes": ["The bands are r²SCAN's, corrected by a fit to HSE06's own levels at 54 k-points. Near the edges the fit misses a point that is left out of it by about 13 meV, on average.", "The bands have a gap of 0.71 eV, against a gap of 0.05 eV in r²SCAN with spin–orbit coupling. HSE06 was made self-consistent on a thin k-mesh, which can widen a narrow gap by about 0.05 eV.", "Within 0.3 eV of their top, the valence bands have maxima at Γ (one valley), at Γ (one valley, 0.04 eV lower) and at Γ (one valley, 0.14 eV lower). Near the valence band's top the fit misses one of HSE06's own levels by 53 meV, so a valley there may be only the fit's, and the holes' masses and coefficients may be well off.", "The undoped crystal's own electrons and holes change the coefficient by 10 μV/K or more up to 10¹⁸ per cm³ at 900 K, and the second set's often at heavier doping and lower temperature too. Those values hang on the gap, and on giving electrons and holes the same relaxation time.", "The undoped values hang on the gap, and the coefficient above all on the assumption that electrons and holes have the same relaxation time. At 600 K they hold only for a perfect crystal, since a real one's defects can outnumber so few carriers. At 300 K the gap is too wide for the sums to give them.", "The highest power factor is sought among the dopings of 10¹⁷ to 10²¹ per cm³ that give the coefficient the carriers' own sign, and leave the Fermi level within 0.5 eV of the gap. At 300, 600 and 900 K it is still rising at one of those limits. At 300 K its coefficient is under 100 μV/K in size, so the carriers' own conduction of heat would leave a poor thermoelectric."]}, "run_times": {"this_property": ["r²SCAN+SOC single point with band energies, 7 runs (8 atoms, 245 k-points): from 36 s (bands at 8 k-points) to 78 s (bands at 96 k-points) on 16 vCPUs (AMD EPYC), summing to 6.9 min.", "Gaussian-process model of a hybrid's correction to the bands, 4 runs: 2 to 3 s each on 4 vCPUs (Intel Xeon), summing to 9 s.", "HSE06+SOC single point with band energies, 3 runs (8 atoms, 16 k-points, light settings): from 3.2 min (bands at 14 k-points) to 4.2 min (bands at 18 k-points) on 16 vCPUs (AMD EPYC), summing to 11 min.", "BoltzTraP2, band interpolation and Boltzmann transport (8 atoms, 10 bands, 348 irreducible k-points): 18 s on 4 vCPUs (Intel Xeon).", "BoltzTraP2, band interpolation and search for valleys (8 atoms, 10 bands, 348 irreducible k-points): 16 s on 4 vCPUs (Intel Xeon).", "Together these used 4.8 vCPU-hours."]}}